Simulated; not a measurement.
{"formula": "LaPdIn", "space_group": "P-62m", "property": "electric field gradients and quadrupole couplings", "method": {"name": "r²SCAN", "program": "dft", "known_error": "In our tests on 74 crystals, 83 quadrupole couplings of various elements lay typically 10% from the measured ones, and within 25% four times in five, though small ones can be far off."}, "notes": ["The gradients are for atoms at rest. Vzz is the tensor's principal value of largest size. A coupling is the size of eQVzz/h, for the isotope's tabulated quadrupole moment Q (Stone, IAEA, INDC(NDS)-0833, 2021). A site's number counts its element's sites in the structure's order.", "Spin–orbit coupling is left out, which can move the gradients at and beside In. In our tests it moved some heavy elements' by next to nothing, and Bi's in Bi₂Se₃ by over half."], "caution": "Some of these results are doubtful; see the notes after them.", "values": {"sites": {"La": {"Vzz_1e21_V_per_m2": 5.18, "asymmetry": 0.56, "isotope": "139La", "quadrupole_coupling_size_MHz": 25.8, "highest_NQR_line_MHz": 5.35}, "Pd1": {"Vzz_1e21_V_per_m2": null}, "Pd2": {"Vzz_1e21_V_per_m2": null}, "In": {"Vzz_1e21_V_per_m2": 2.62, "asymmetry": 0.71, "Vzz_axis": "at right angles to c", "isotope": "115In", "quadrupole_coupling_size_MHz": 48.9, "highest_NQR_line_MHz": 7.81}}}, "structure": {"cell": {"a": 7.791, "c": 4.146}, "sites": [["La", "3f", 0.4146, 0, 0], ["Pd", "1a", 0, 0, 0], ["Pd", "2d", "1/3", "2/3", 0.5], ["In", "3g", 0.7551, 0, 0.5]], "relaxed_in": "r²SCAN", "starting_structure": "a calculated one from the Open Quantum Materials Database"}, "ground_state": {"method": "r²SCAN", "program": "dft", "energy_above_hull_meV_per_atom": 0, "magnetic_order": "none"}, "notes_on_the_results": {"notes": ["In 10²¹ V/m², Vzz comes out as +2.22 (asymmetry 0.00) at Pd1 and +15.9 (asymmetry 0.00) at Pd2. That isn't given as a value, since it's what is left of large parts that cancel, on which our codes have disagreed.", "By Löwdin's projections, In's p orbital along the axis of Vzz holds 0.70 electrons, and the two across it 0.77 each on average. These counts move charge from anions to cations, so they compare only between sites with like neighbours, and to about 0.03 electron. So small an imbalance says little about the gradient.", "At La, a coarser mesh of k-points may change the gradient by up to a quarter, or by 0.04 × 10²¹ V/m² where it is small."]}, "run_times": {"this_property": ["r²SCAN single point with electric field gradients (9 atoms, 2,420 k-points): 14 s on 16 vCPUs (AMD EPYC).", "r²SCAN single point with electric field gradients (9 atoms, 960 k-points): 22 s on 4 vCPUs (AMD EPYC).", "r²SCAN single point (9 atoms, 588 k-points): 33 s on 4 vCPUs (AMD EPYC).", "Together these used 7.4 vCPU-minutes."]}}